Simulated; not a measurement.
{"formula": "Nd6N3S4Br", "space_group": "Pnma", "property": "electric field gradients and quadrupole couplings", "method": {"name": "r²SCAN", "program": "our DFT code", "known_error": "In our tests on 74 crystals, 83 quadrupole couplings of various elements lay typically 10% from the measured ones, and within 25% four times in five, though small ones can be far off."}, "notes": ["The gradients are for atoms at rest. Vzz is the tensor's principal value of largest size. A coupling is the size of eQVzz/h, for the isotope's tabulated quadrupole moment Q (Stone, IAEA, INDC(NDS)-0833, 2021). A site's number counts its element's sites in the structure's order.", "Any hyperfine field from the 4f moments of Nd is left out.", "The remaining notes are on the crystal's structure and ground state.", "Nd is calculated as trivalent, with its 4f electrons held in the core, so their moment and levels are left out. Its PAW file is pslibrary's, regenerated with an added f projector that was set by agreement with VASP.", "The gap in r²SCAN is typically 20 to 30% too narrow, by our tests."], "caution": "Some of these results are doubtful; see the notes after them.", "values": {"sites": {"Nd1": {"Vzz_1e21_V_per_m2": null}, "Nd2": {"Vzz_1e21_V_per_m2": null}, "Nd3": {"Vzz_1e21_V_per_m2": null}, "Nd4": {"Vzz_1e21_V_per_m2": null}, "Nd5": {"Vzz_1e21_V_per_m2": null}, "Nd6": {"Vzz_1e21_V_per_m2": null}, "N1": {"Vzz_1e21_V_per_m2": 0.98, "asymmetry": 0.77, "isotope": "14N", "quadrupole_coupling_size_MHz": 0.485, "highest_NQR_line_MHz": 0.457}, "N2": {"Vzz_1e21_V_per_m2": -1.81, "asymmetry": 0.46, "isotope": "14N", "quadrupole_coupling_size_MHz": 0.897, "highest_NQR_line_MHz": 0.776}, "N3": {"Vzz_1e21_V_per_m2": -1.76, "asymmetry": 0.25, "isotope": "14N", "quadrupole_coupling_size_MHz": 0.869, "highest_NQR_line_MHz": 0.705}, "S1": {"Vzz_1e21_V_per_m2": 2.55, "asymmetry": 0.68, "isotope": "33S", "quadrupole_coupling_size_MHz": 4.27, "highest_NQR_line_MHz": 2.29}, "S2": {"Vzz_1e21_V_per_m2": -1.35, "asymmetry": 0.69, "isotope": "33S", "quadrupole_coupling_size_MHz": 2.27, "highest_NQR_line_MHz": 1.22}, "S3": {"Vzz_1e21_V_per_m2": -0.65, "asymmetry": 0.84, "isotope": "33S", "quadrupole_coupling_size_MHz": 1.09, "highest_NQR_line_MHz": 0.606}, "S4": {"Vzz_1e21_V_per_m2": 3.45, "asymmetry": 0.33, "isotope": "33S", "quadrupole_coupling_size_MHz": 5.79, "highest_NQR_line_MHz": 2.94}, "Br": {"Vzz_1e21_V_per_m2": -4.17, "asymmetry": 0.95, "Vzz_axis": "along b", "isotope": "79Br", "quadrupole_coupling_size_MHz": 31.1, "highest_NQR_line_MHz": 17.7}}}, "structure": {"cell": {"a": 11.513, "b": 4.023, "c": 27.334}, "sites": [["Nd", "4c", 0.0578, 0.25, 0.0781], ["Nd", "4c", 0.0616, 0.25, 0.8073], ["Nd", "4c", 0.0991, 0.25, 0.5354], ["Nd", "4c", 0.1247, 0.25, 0.2833], ["Nd", "4c", 0.2562, 0.25, 0.6709], ["Nd", "4c", 0.2519, 0.25, 0.9359], ["N", "4c", 0.3872, 0.25, 0.7377], ["N", "4c", 0.4015, 0.25, 0.986], ["N", "4c", 0.4389, 0.25, 0.6253], ["S", "4c", 0.2929, 0.25, 0.102], ["S", "4c", 0.3089, 0.25, 0.362], ["S", "4c", 0.3573, 0.25, 0.4941], ["S", "4c", 0.3641, 0.25, 0.2353], ["Br", "4c", 0.4614, 0.25, 0.8627]], "relaxed_in": "r²SCAN", "starting_structure": "a measured one from the Crystallography Open Database"}, "ground_state": {"method": "r²SCAN", "program": "our DFT code", "energy_above_hull_meV_per_atom": 0, "magnetic_order_without_4f_moments": "none"}, "notes_on_the_results": {"notes": ["In 10²¹ V/m², Vzz comes out as +13.2 (asymmetry 0.82) at Nd1, +15.3 (asymmetry 0.90) at Nd2, +17.0 (asymmetry 0.08) at Nd3, −15.3 (asymmetry 0.66) at Nd4, −13.3 (asymmetry 0.68) at Nd5 and −16.7 (asymmetry 0.46) at Nd6. That isn't given as a value, since the 4f electrons are frozen as a round shell, which leaves out their own gradient.", "By Löwdin's projections, Br's p orbital along the axis of Vzz holds 1.84 electrons, and the two across it 1.79 each on average. These counts move charge from anions to cations, so they compare only between sites with like neighbours, and to about 0.03 electron. In our tests an imbalance of under 0.2 electron followed the gradient poorly.", "Where the asymmetry is near 1, Vzz's sign and axis say little."]}, "run_times": {"this_property": ["Our DFT code, r²SCAN single point with electric field gradients (56 atoms, 36 k-points): 47 s on 16 vCPUs (Intel Xeon).", "Our DFT code, r²SCAN single point (56 atoms, 36 k-points): 1.9 min on 16 vCPUs (Intel Xeon).", "Together these used 42 vCPU-minutes."]}}